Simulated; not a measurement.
{"formula": "AgMnO2", "space_group": "C2/m", "property": "orbital make-up of the electronic states", "method": {"name": "r²SCAN+U (U = 1.7 eV on Mn), with Löwdin's projections of the states", "program": "our DFT code", "known_error": "In our tests on eleven compounds of Cr to Ni, VASP's U, which acts on other orbitals than our DFT code's, gave the d states 1 to 9 points more of the valence edge, in one made the lowest empty state another band's, and moved the d states' centre up by up to 0.4 eV and the anion's p down by up to 0.6 in the five where those were compared, while another choice of orbitals often changes a share by 10 to 60% of itself."}, "notes": ["Our DFT code projects the states on free atoms' orbitals, made orthogonal by Löwdin's method, and our own script averages over energy, so counts and shares are approximate.", "A shell's centre is the mean energy of the middle 80% of its filled states, over all its element's atoms, and its marks are the means around their 10% and 90% points. Its count includes its share of the bonds, so a formally empty shell has one too.", "What a shell has below the lowest energy that is counted, as in the 2s bands of N, O and F, is left out, so its count can be short.", "Energies are from the valence-band top, and states are counted down to −12 eV. A shell may have gaps between its marks, so its centre is a mean and needn't be a level. Weight in a distant band can pull a mark far out, and the centre too.", "The U lowers the filled states of the shell that it acts on and raises the empty ones, so these figures depend on its size.", "The shares of the highest filled and the lowest empty state are means over any states that are degenerate with them. Those within 0.3 eV can differ, since a flatter band nearby can outweigh that state.", "The rest of the states lies in shells that aren't named, such as most elements' outer s, or in no orbital, as between the atoms. Most metals' empty p shells aren't projected on, so their neighbours' counts and shares take in part of that weight.", "The remaining notes are on the crystal's structure and ground state.", "In our tests on oxides, the gap in r²SCAN with a U missed measured ones by 0.5 eV on average, and was about as often too wide as too narrow.", "r²SCAN+U can choose the wrong magnetic order, or give one to a crystal that really has none."], "caution": "The crystal's structure or ground state is in some doubt; see the notes after the results.", "values": {"filled_shells": {"Ag 4d": {"electrons_per_atom": 9.7, "centre_eV": -3.52, "lower_mark_eV": -5.2, "upper_mark_eV": -1.8}, "Mn 3d": {"electrons_per_atom": 4.9, "centre_eV": -3.78, "lower_mark_eV": -6.2, "upper_mark_eV": -1.2}, "O 2p": {"electrons_per_atom": 5.1, "centre_eV": -3.93, "lower_mark_eV": -6.3, "upper_mark_eV": -1.4}}, "shares_within_0.3_eV_of_the_valence_band_top_percent": {"O 2p": 47, "Mn 3d": 33, "Ag 4d": 13, "the rest": 7}, "shares_within_0.3_eV_of_the_conduction_band_bottom_percent": {"Mn 3d": 46, "O 2p": 29, "Ag 4d": 5, "the rest": 20}, "shares_of_the_highest_filled_state_percent": {"O 2p": 47, "Mn 3d": 37, "Ag 4d": 13, "the rest": 3}, "shares_of_the_lowest_empty_state_percent": {"Mn 3d": 47, "O 2p": 26, "Ag 4d": 6, "the rest": 22}}, "structure": {"cell": {"a": 5.595, "b": 2.901, "c": 6.348, "beta": 101.94}, "sites": [["Ag", "2a", 0, 0, 0], ["Mn", "2d", 0, 0.5, 0.5], ["O", "4i", 0.099, 0, 0.3353]], "relaxed_in": "r²SCAN+U (U = 1.7 eV on Mn)", "starting_structure": "a calculated one from the Materials Cloud three-dimensional crystals database, as copied in the data set Massive Atomic Diversity"}, "ground_state": {"method": "r²SCAN+U", "program": "our DFT code", "energy_above_hull_meV_per_atom": 0, "magnetic_order": "antiferromagnetic"}, "notes_on_the_results": {"notes": ["The remaining notes are on the crystal's structure and ground state.", "In its magnetic order, a distortion strains the crystal by up to 0.3%, which is averaged out in the structure that is given.", "The electrons with a U may settle in several states, and this is the lowest that a search found in this cell."]}, "run_times": {"this_property": ["Our DFT code, r²SCAN+U single point with density of states (8 atoms, 160 k-points, 1,782-point k-mesh for the density of states, spin-polarised): 30 s on 16 vCPUs (AMD EPYC)."]}}